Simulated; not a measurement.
{"formula": "InGeIrO6", "space_group": "P-31c", "property": "magnetocrystalline anisotropy and orbital moments", "method": {"name": "r²SCAN with spin–orbit coupling, in the projected form, by second variation", "program": "dft", "known_error": "Our tests hardly cover such a crystal, and so don't give its error. r²SCAN has no unique form for spins that can tilt. On 60 random magnets with small cells, in the DFT code but with older PAW data and coarser k-meshes, the spin–orbit part in its multicollinear form, which we trust less, differed from the projected form's by a median of 21%, and had the other sign for 6. In the projected form, second variation came within 10% of self-consistent runs for 56 of the 58 of those that had both."}, "notes": ["With so heavy an element, second variation can be a third off a self-consistent result.", "With 4d and 5d ions we have set three insulators against measurements, whose sizes are uncertain by a factor of two or three. For SrRu₂O₆ and NaOsO₃ r²SCAN gave the measured easy axis, but a smaller size, by up to about five times, or fifteen with canting left out. For (NH₄)₂ReF₆, with rubidium standing in for its ammonium, it gave about twice the size that a powder's susceptibility suggests, and the other sign.", "The anisotropy is for 0 K, and includes the dipolar energy. We haven't tested the orbital moments against measurements.", "The remaining notes are on the crystal's structure and ground state.", "The magnetic orders were compared without spin–orbit coupling, which is strong on Ir, and can change which is lowest.", "r²SCAN can choose the wrong magnetic order, or give one to a crystal that really has none."], "caution": "The crystal's structure or ground state is in some doubt; see the notes after the results.", "values": {"anisotropy_constant_MJ_per_m3": -7.45, "anisotropy_energy_meV_per_magnetic_atom": -4.7, "easy_plane_at_right_angles_to": "c", "direction_is_clear_of_the_known_error": null, "orbital_moments_μB": {"spins along c": {"Ir": 0.161, "O": 0.011}, "spins along [1 −1 0]": {"Ir": 0.263, "O": 0.014}}}, "structure": {"cell": {"a": 5.054, "c": 9.058}, "sites": [["In", "2b", 0, 0, 0], ["Ge", "2c", "1/3", "2/3", 0.25], ["Ir", "2d", "2/3", "1/3", 0.25], ["O", "12i", 0.0095, 0.3615, 0.1367]], "relaxed_in": "r²SCAN", "starting_structure": "a calculated one from the Alexandria database"}, "ground_state": {"method": "r²SCAN", "program": "dft", "energy_above_hull_meV_per_atom": 37, "magnetic_order": "antiferromagnetic"}, "notes_on_the_results": {"notes": ["In the calculated order, spins are parallel out to 5.05 Å, and opposed in all of the Ir–Ir pairs at 5.39 Å and in all at 7.39 Å. The real crystal's pattern can be another.", "These values may be far off, even in sign, since it is an insulator whose Ir has a d orbital of the minority spin that is 67% full.", "Spin–orbit coupling is added to the collinear state by second variation. In r²SCAN the spin moments within atomic spheres are Ir ±0.76, O ±0.13 μB. Without spin–orbit coupling, and on a rough k-mesh, the gap is about 0.2 eV.", "The spins come out lying in the plane at right angles to c. Along c they cost 4.66 meV per magnetic atom more, so K = −7.45 MJ/m³, to within about 0.16 from the k-points and their smearing.", "In meV per magnetic atom, the energy along [1 −1 0] less that along c is made of −4.64 from spin–orbit coupling in second variation and −0.01 from the dipolar fields between the atoms (without a sample's shape). Half the change in each element's spin–orbit energy is In +0.29, Ge −0.14, Ir +0.10, O −0.02. That splits what two elements cause together equally between them, and would add up to the first part if second order were exact. Here the shares add up to +0.24, which is far from it, so they are at best a rough guide to which element causes the anisotropy.", "Orbital moments are means over a site's atoms, projected on orthogonalised (Löwdin) atomic orbitals, in second variation, and positive where parallel to the atom's spin.", "The dipolar part is summed over the spin density of the run without spin–orbit coupling. It leaves out each atom's field on itself, taking an atom to be all the points that lie nearest to it.", "In its projected form, r²SCAN sees the spin density only along the direction that is being tested, so a tilt of the spins away from that direction has no exchange field.", "By the DFT code's own check, second variation's spin–orbit part may be off even in sign, through terms of higher order in the coupling or too coarse a k-mesh.", "The finest k-mesh has 2,025 points, with a smearing of 0.05 eV. The directions are compared by their free energies at that smearing. The PAW data and the cutoff, of 627 eV, are the defaults of the DFT code.", "The remaining notes are on the crystal's structure and ground state.", "Without a U, the gap in r²SCAN of a compound with moments on an open d shell can be several times too narrow.", "By the formula's charges, its Ir has four 5d electrons, and in an octahedron spin–orbit coupling usually leaves such an ion with no moment (J = 0). So the real crystal may well have no moments on Ir, and no order of them. In our tests K₂OsBr₆ and Ba₂YIrO₆ kept their moments even with the coupling, though both are really non-magnetic (Warzanowski et al., doi:10.1103/PhysRevB.108.125120, 2023; and Hammerath et al., arXiv:1707.06027, 2017).", "The ground state's gap with spin–orbit coupling isn't given."]}, "run_times": {"this_property": ["r²SCAN single point (18 atoms, 75 k-points, spin-polarised): 26 s on 4 vCPUs (Intel Xeon).", "NumPy and SciPy, dipolar sum over the spin density: 12 s on 4 vCPUs (Intel Xeon).", "r²SCAN single point with force-theorem magnetic anisotropy, continued from the converged state, 2 runs (18 atoms, 75 k-points, spin-polarised): 3.4 min (600-point k-mesh for the non-self-consistent bands) and 6.6 min (2,025-point k-mesh for the non-self-consistent bands) on 4 vCPUs (Intel Xeon).", "Together these used 43 vCPU-minutes."]}}